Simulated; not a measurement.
{"formula": "Sn6SiO8", "space_group": "F-43m", "property": "surface energy and band edges", "of": {"face": "(3 3 1)", "terminations": ["2 Sn (out of Sn3Si), with O at 0.49 Å, SnO at 1.18 Å, 2 O (out of 3 O) at 1.47 Å and 2 O at 2.09 Å beneath it as cut", "O (out of 3 O), with Sn2O (out of Sn3O2) at 0.41 Å, SnSi (out of Sn3Si) at 1.54 Å and 2 O at 1.75 Å beneath it as cut"]}, "method": {"name": "r²SCAN on a slab", "program": "dft"}, "notes": ["The cut isn't flat, but goes round some atoms.", "The cut breaks 7.7 Sn–O (2.47 Å) bonds per nm², for the two new faces together.", "The slab's two sides differ, so its energy and stress are their means, and any pair of numbers is in the order of the terminations.", "The slab is bare and stoichiometric. A learned potential (PET-OMat) chose its cut.", "The values leave out spin–orbit coupling.", "The remaining notes are on the crystal's structure and ground state.", "The gap in r²SCAN is typically 20 to 30% too narrow, by our tests."], "caution": "Some of these results are doubtful; see the notes after them.", "structure": {"cell": {"a": 10.358}, "sites": [["Sn", "24f", 0.2411, 0, 0], ["Si", "4c", 0.25, 0.25, 0.25], ["O", "16e", 0.1579, 0.1579, 0.1579], ["O", "16e", 0.8964, 0.8964, 0.8964]], "relaxed_in": "r²SCAN", "starting_structure": "a calculated one from the Open Quantum Materials Database", "slab": {"atoms": 120, "thickness_A": 19.0, "surface_cell": {"a": 7.32, "b": 16.38, "gamma": 77.1}}}, "values": {"mean_surface_energy_J_per_m2": null, "ionisation_energy_eV": null, "electron_affinity_eV": null}, "ground_state": {"method": "r²SCAN", "program": "dft", "energy_above_hull_meV_per_atom": 54, "magnetic_order": "none"}, "notes_on_the_results": {"notes": ["As cut, the slab has an electric field inside, from a polar cut or from charge that passes between its sides, and it wasn't relaxed. Another termination of this face needn't have one. Such a field tilts a slab's levels, and makes its energy depend on its thickness. So its figures are unreliable, and none is given as a value.", "The remaining notes are on the crystal's structure and ground state.", "Another structure of this formula, a measured one (COD 9010609) in space group P6_3mc, lies 9 meV per atom below the crystal."], "on_the_method": {"known_error": "None applies, since it gives no value."}}, "run_times": {"this_property": ["The learned potential PET-OMat, first guess at the structure, which DFT may not use (15 atoms): 9 s on 4 vCPUs (AMD EPYC).", "The learned potential PET-OMat, screening and relaxations of candidate slabs, 5 runs (at most 128 atoms): from 2.0 min (1 face) to 6.1 min (7 faces) on 16 vCPUs, summing to 17 min.", "r²SCAN relaxation in a fixed cell, 8 runs (cell with vacuum): from 11 s (30 atoms, 9 k-points, 6 steps) to 4.2 min (120 atoms, 4 k-points, 14 steps) on 16 vCPUs (AMD EPYC), summing to 9.2 min.", "r²SCAN single point, 16 runs: from 10 s (15 atoms, 45 k-points) to 2.5 min (15 atoms, 704 k-points) on 4 vCPUs (AMD EPYC), summing to 10 min.", "r²SCAN single point, 15 runs: from 12 s (15 atoms, 99 k-points) to 9.4 min (120 atoms, 32 k-points, cell with vacuum) on 16 vCPUs (AMD EPYC), summing to 38 min.", "r²SCAN single point with band energies, 4 runs (cell with vacuum): from 19 s (45 atoms, 9 k-points, bands at 11 k-points) to 3.8 min (120 atoms, 4 k-points, bands at 14 k-points) on 16 vCPUs, summing to 6.4 min.", "r²SCAN single point with band energies, 2 runs (15 atoms, bands at 1 k-point): 9 s (3×3×3 k-mesh) and 10 s (4×4×4 k-mesh) on 4 vCPUs (AMD EPYC).", "HSE06 single point (15 atoms, 4×4×4 k-mesh): 21 s on 16 vCPUs (AMD EPYC).", "HSE06 single point, 3 runs (cell with vacuum): from 3.0 min (30 atoms, 4 k-points) to 13 min (45 atoms, 4 k-points) on 16 vCPUs (AMD EPYC), summing to 23 min.", "Together these used 26 vCPU-hours.", "These runs were for 7 cuts of its faces together."]}}